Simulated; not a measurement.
{"formula": "CuFeAlO4", "space_group": "P4_122", "property": "electric field gradients and quadrupole couplings", "method": {"name": "r²SCAN+U (U = 3 eV on Cu and 2.5 eV on Fe)", "program": "dft", "known_error": "In our tests on 74 crystals, none a known magnet or with a U, 83 quadrupole couplings lay typically 10% from the measured ones, but small ones can be far off, and in four salts with nearly degenerate d orbitals Fe's Mössbauer splittings were mostly 1.6 to 3 times too large."}, "notes": ["The gradients are for atoms at rest. Vzz is the tensor's principal value of largest size. A coupling is the size of eQVzz/h, for the isotope's tabulated quadrupole moment Q (Stone, IAEA, INDC(NDS)-0833, 2021). A site's number counts its element's sites in the structure's order.", "The gradients are those of the magnetic state, whose order, uneven filling of the orbitals or slight distortion can give a site a gradient or an asymmetry that the structure's symmetry forbids. Where it makes a site's atoms differ, the largest is given. An NQR line leaves out the hyperfine field of that order, which would split it.", "The remaining notes are on the crystal's structure and ground state.", "In our tests on ten oxides and oxychlorides of divalent Cu, the gap in r²SCAN with a U missed measured ones by 0.4 eV on average, and was from 1.0 too narrow to 0.4 too wide.", "r²SCAN+U can choose the wrong magnetic order, or give one to a crystal that really has none.", "Where Cu is beyond divalent, the gap and the moments can be false: r²SCAN with a U gave both to LaCuO₃, whose films are paramagnetic metals (Wang et al., arXiv:2504.07369, 2025)."], "caution": "Some of these results are doubtful; see the notes after them.", "structure": {"cell": {"a": 5.991, "c": 7.772}, "sites": [["Cu", "4c", 0.2545, 0.2545, 0.375], ["Fe", "4a", 0, 0.2552, 0], ["Al", "4b", 0.5, 0.2559, 0], ["O", "8d", 0.0393, 0.2629, 0.7432], ["O", "8d", 0.2624, 0.469, 0.9933]], "relaxed_in": "r²SCAN+U (U = 3 eV on Cu and 2.5 eV on Fe)", "starting_structure": "a calculated one from the Open Quantum Materials Database"}, "values": {"sites": {"Cu": {"Vzz_1e21_V_per_m2": -24.7, "asymmetry": 0.0, "Vzz_axis": "at 69° to its shortest bond (to O)", "isotope": "63Cu", "quadrupole_coupling_size_MHz": 131, "highest_NQR_line_MHz": 65.7}, "Fe": {"Vzz_1e21_V_per_m2": 3.57, "asymmetry": 0.69}, "Al": {"Vzz_1e21_V_per_m2": 0.51, "asymmetry": 0.96, "isotope": "27Al", "quadrupole_coupling_size_MHz": 1.8, "highest_NQR_line_MHz": 0.478}, "O1": {"Vzz_1e21_V_per_m2": 2.97, "asymmetry": 0.32, "isotope": "17O", "quadrupole_coupling_size_MHz": 1.84, "highest_NQR_line_MHz": 0.541}, "O2": {"Vzz_1e21_V_per_m2": 3.4, "asymmetry": 0.43, "isotope": "17O", "quadrupole_coupling_size_MHz": 2.1, "highest_NQR_line_MHz": 0.61}}}, "ground_state": {"method": "r²SCAN+U", "program": "dft", "energy_above_hull_meV_per_atom": 70, "magnetic_order": "ferrimagnetic", "kind_of_order_is_decided_in_this_method": false}, "notes_on_the_results": {"notes": ["Among the atoms of Cu, Vzz lies along 4 different directions.", "By Löwdin's projections, Cu's d orbitals hold 9.23 electrons, and dxy + dx²−y² − (dxz + dyz)/2 − dz² is −0.71, with z along the axis of Vzz. These counts move charge from anions to cations, so they compare only between sites with like neighbours, and to about 0.03 electron. A positive imbalance makes Vzz more positive, but uneven p orbitals, which aren't counted, often outweigh it.", "Where the asymmetry is near 1, Vzz's sign and axis say little.", "The remaining notes are on the crystal's structure and ground state.", "The magnetic order is undecided, since the lowest states are too close to rank with confidence.", "The gap depends on the order: in r²SCAN+U and on the same k-points, another state, with opposed spins and no net moment, has a gap that is 0.39 eV wider.", "The electrons with a U may settle in several states, and this is the lowest that a search found in this cell."]}, "run_times": {"this_property": ["r²SCAN+U single point with electric field gradients (28 atoms, 192 k-points, spin-polarised): 55 s on 16 vCPUs (AMD EPYC).", "r²SCAN+U single point (28 atoms, 192 k-points, spin-polarised): 66 s on 16 vCPUs (AMD EPYC).", "Together these used 32 vCPU-minutes."]}}